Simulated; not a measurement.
{"formula": "CaIn2SnO6", "space_group": "R3", "property": "infrared spectrum", "method": {"name": "r²SCAN, from the harmonic vibrations at Γ and the Born charges", "program": "dft", "known_error": "In our tests of r²SCAN on 200 measured infrared and Raman lines of 41 crystals, half of the frequencies were within 1.6% and nine in ten within 7%, soft ones worst, but no intensity was compared with a measurement."}, "notes": ["By symmetry, the optical modes are 9A + 9E, seen in both Raman and infrared spectra.", "Only a few kinds of bond are examined in naming a mode's motion, so it may also stretch others.", "The lines are at their harmonic, transverse frequencies. Stability away from Γ wasn't calculated. Intensities are areas, averaged over directions and for a mole of the formula as it's written. A relative one has the largest as 100. Brackets give the direction of the field that is absorbed. Only the main shares of the kinetic energy are given.", "The values leave out spin–orbit coupling.", "The remaining notes are on the crystal's structure and ground state.", "The gap of an oxide of Zn, Cd, In or tetravalent Sn in r²SCAN is often half the real one."], "structure": {"cell": {"a": 5.53, "c": 14.744}, "sites": [["Ca", "3a", 0, 0, 0], ["In", "3a", 0, 0, 0.2156], ["In", "3a", 0, 0, 0.7206], ["Sn", "3a", 0, 0, 0.5128], ["O", "9b", 0.0118, 0.3579, 0.7827], ["O", "9b", 0.0635, 0.6897, 0.2755]], "relaxed_in": "r²SCAN", "starting_structure": "a calculated one from the Alexandria database"}, "values": {"infrared_active_lines": 18, "strongest_line_cm-1": 445, "its_intensity_km_per_mol": 2352, "total_intensity_km_per_mol": 6832, "highest_polar_longitudinal_frequency_cm-1": 633, "lines": [{"frequency_cm-1": 135, "symmetry": "A (∥ c)", "relative_intensity": 0, "raman_active": true, "kinetic_energy": "In 67%, Sn 23%"}, {"frequency_cm-1": 171, "symmetry": "E (⊥ c)", "relative_intensity": 0, "raman_active": true, "kinetic_energy": "In 83%"}, {"frequency_cm-1": 192, "symmetry": "A (∥ c)", "relative_intensity": 2, "raman_active": true, "kinetic_energy": "In 51%, Ca 27%"}, {"frequency_cm-1": 208, "symmetry": "E (⊥ c)", "relative_intensity": 2, "raman_active": true, "kinetic_energy": "In 46%, Sn 30%, Ca 16%"}, {"frequency_cm-1": 236, "symmetry": "A (∥ c)", "relative_intensity": 27, "raman_active": true, "kinetic_energy": "Ca 45%, O 35%, In 19%"}, {"frequency_cm-1": 247, "symmetry": "E (⊥ c)", "relative_intensity": 3, "raman_active": true, "kinetic_energy": "O 49%, Ca 39%"}, {"frequency_cm-1": 268, "symmetry": "E (⊥ c)", "relative_intensity": 10, "raman_active": true, "kinetic_energy": "O 64%, Ca 25%"}, {"frequency_cm-1": 308, "symmetry": "A (∥ c)", "relative_intensity": 18, "raman_active": true, "kinetic_energy": "O 48%, Sn 31%"}, {"frequency_cm-1": 309, "symmetry": "E (⊥ c)", "relative_intensity": 42, "raman_active": true, "kinetic_energy": "O 78%"}, {"frequency_cm-1": 359, "symmetry": "A (∥ c)", "relative_intensity": 0, "raman_active": true, "kinetic_energy": "O 96%"}, {"frequency_cm-1": 390, "symmetry": "E (⊥ c)", "relative_intensity": 29, "raman_active": true, "kinetic_energy": "O 94%", "motion": "stretches In–O"}, {"frequency_cm-1": 443, "symmetry": "A (∥ c)", "relative_intensity": 21, "raman_active": true, "kinetic_energy": "O 97%", "motion": "stretches In–O"}, {"frequency_cm-1": 445, "symmetry": "E (⊥ c)", "relative_intensity": 100, "raman_active": true, "kinetic_energy": "O 90%", "motion": "stretches Sn–O and In–O"}, {"frequency_cm-1": 488, "symmetry": "A (∥ c)", "relative_intensity": 24, "raman_active": true, "kinetic_energy": "O 94%", "motion": "stretches Sn–O"}, {"frequency_cm-1": 495, "symmetry": "E (⊥ c)", "relative_intensity": 9, "raman_active": true, "kinetic_energy": "O 97%", "motion": "stretches In–O and Sn–O"}, {"frequency_cm-1": 582, "symmetry": "E (⊥ c)", "relative_intensity": 3, "raman_active": true, "kinetic_energy": "O 97%", "motion": "stretches In–O"}, {"frequency_cm-1": 609, "symmetry": "A (∥ c)", "relative_intensity": 0, "raman_active": true, "kinetic_energy": "O 99%", "motion": "stretches Sn–O and In–O"}, {"frequency_cm-1": 617, "symmetry": "A (∥ c)", "relative_intensity": 0, "raman_active": true, "kinetic_energy": "O 100%", "motion": "stretches In–O"}]}, "ground_state": {"method": "r²SCAN", "program": "dft", "energy_above_hull_meV_per_atom": 35, "magnetic_order": "none"}, "notes_on_the_results": {"notes": ["The Born charges, as means over directions and each element's atoms, are 2.46 for Ca, 3.35 for In, 3.95 for Sn and −2.18 for O. A line's dipole needn't follow from the mean Born charges, since their principal values run from −2.75 to −1.58 for O."]}, "run_times": {"this_property": ["r²SCAN DFPT Γ-point phonons, permittivity and Born charges with their ground state (10 atoms, 5×5×5 k-mesh, further k-points of its own for the field's response): 52 s on 16 vCPUs (AMD EPYC)."]}}